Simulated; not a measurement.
{"formula": "Cs3CdBr6", "space_group": "Cmc2_1", "property": "orbital make-up of the electronic states", "method": {"name": "r²SCAN+rVV10, with Löwdin's projections of the states", "program": "our DFT code", "known_error": "In our tests on 61 crystals, our DFT code and VASP agreed within 0.05 eV on a centre and 1 point on a share nine times in ten, but another choice of orbitals often changes a share by 10 to 60% of itself, and typically moves a centre by 0.1 eV, or by 0.3 for an early metal's d and 0.7 for a metal's p."}, "notes": ["Our DFT code projects the states on free atoms' orbitals, made orthogonal by Löwdin's method, and our own script averages over energy, so counts and shares are approximate.", "A shell's centre is the mean energy of the middle 80% of its filled states, over all its element's atoms, and its marks are the means around their 10% and 90% points. Its count includes its share of the bonds, so a formally empty shell has one too.", "In our tests against measurement (in arXiv:1505.05245 and arXiv:2007.11150), r²SCAN put the d states of Zn and Cd 1.6 to 3.2 eV too high.", "Energies are from the Fermi level, and states are counted down to −17 eV. A shell may have gaps between its marks, so its centre is a mean and needn't be a level. Weight in a distant band can pull a mark far out, and the centre too.", "Densities of states are of both spins, and are converged to about 5%, except beside narrow peaks and in dips. Those at the Fermi level are averaged over about 0.1 eV, so beside a steep edge they take in its tail.", "The empty d shell of Cs isn't projected on, though those of Ca, Sr and Ba are. So the other atoms' figures take in part of that weight, and can read up to about a fifth higher than they would beside one of those three.", "The rest of the states lies in shells that aren't named, such as most elements' outer s, or in no orbital, as between the atoms. Most metals' empty p shells aren't projected on, so their neighbours' counts and shares take in part of that weight.", "These states are calculated without spin–orbit coupling, which would split Br 4p and Cs 5p."], "caution": "The crystal's structure or ground state is in some doubt; see the notes after the results.", "values": {"filled_shells": {"Cs 5p": {"electrons_per_atom": 6.0, "centre_eV": -7.91, "lower_mark_eV": -8.1, "upper_mark_eV": -7.8}, "Cd 4d": {"electrons_per_atom": 10.0, "centre_eV": -8.07, "lower_mark_eV": -8.2, "upper_mark_eV": -7.8}, "Br 4p": {"electrons_per_atom": 5.6, "centre_eV": -2.17, "lower_mark_eV": -3.7, "upper_mark_eV": -1.4}}, "states_at_the_fermi_level_per_eV_per_atom": 0.046, "mean_states_per_eV_per_atom_in_ranges_from_the_fermi_level": {"−1.5 to 0 eV": 0.36, "−0.3 to 0 eV": 0.044, "0 to 0.3 eV": 0.05, "0 to 1.5 eV": 0.067}, "shares_at_the_fermi_level_percent": {"Br 4p": 97, "the rest": 3}, "states_at_the_fermi_level_per_eV_per_atom_of_its_element": {"Cd 4d": 0.0, "Br 4p": 0.073}}, "structure": {"cell": {"a": 15.472, "b": 19.42, "c": 5.812}, "sites": [["Cs", "4a", 0, 0.1172, 0], ["Cs", "8b", 0.1801, 0.3863, 0.0408], ["Cd", "4a", 0, 0.2947, 0.5912], ["Br", "4a", 0, 0.2888, 0.1248], ["Br", "4a", 0, 0.4287, 0.6201], ["Br", "8b", 0.1472, 0.2314, 0.6409], ["Br", "8b", 0.1584, 0.0017, 0.2714]], "relaxed_in": "r²SCAN+rVV10", "starting_structure": "a calculated one from the Alexandria database"}, "ground_state": {"method": "r²SCAN+rVV10", "program": "our DFT code", "energy_above_hull_meV_per_atom": 95, "magnetic_order": "none"}, "notes_on_the_results": {"notes": ["Within 1.5 eV of the Fermi level the density of states, per eV and atom and averaged over about 0.1 eV, is highest (1.49) at −1.30 eV. It stays above half of that from −2.38 to −1.18 eV, which reaches beyond those 1.5 eV. Within 1.5 eV of the Fermi level it is lowest (0.001) at the upper end of that range.", "The remaining notes are on the crystal's structure and ground state.", "In our runs, under 1% of the halogen-rich crystals that began from a measured structure were metals without moments. So the real crystal may distort, split its valences or take moments, and have a gap, though HSE06 seldom opened one in such a metal's own structure."]}, "run_times": {"this_property": ["Our DFT code, r²SCAN+rVV10 single point with density of states (20 atoms, 54 k-points, 432-point k-mesh for the density of states): 4.5 min on 16 vCPUs (Intel Xeon)."]}}